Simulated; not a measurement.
{"formula": "Y2Al3Si2", "space_group": "C2/m", "property": "electron–phonon coupling and superconductivity", "method": {"name": "Harmonic phonons and their coupling to the electrons by linear response in r²SCAN, without spin–orbit coupling, and then the isotropic Eliashberg equations, with an assumed μ* of 0.13, the conventional value (arXiv:cond-mat/9604124), which we take at the phonons' root mean square energy", "program": "dft", "known_error": "In our tests on 39 superconductors it gave 0.3 to 5.5 times the measured transition temperature, and typically 1.3 times, on 20 its λ was typically 1.5 times the value inferred from experiment, and a few metals that hardly superconduct, or don't, got transitions of up to 12 K."}, "notes": ["The mesh of phonons stands for a supercell 11 Å wide. The electrons' smearing of 0.4 eV, with which the phonons were calculated, can hide a weak charge-density wave. For the sums over the Fermi surface, the phonons and their coupling were interpolated onto a much denser mesh.", "With an eighth of the points on the mesh for the Fermi surface, λ comes out within 1%. The full mesh's density of states is within 3% of the converged one. The phonons' own mesh wasn't refined. At q = (0, 0, 0.5), q = (0.5, 0.5, 0) and q = (1, 0, −0.5) in the reciprocal axes of the cell that is given, where a distortion would double the primitive cell, the phonons are merely interpolated, so an instability there could be missed.", "A transition temperature of zero means that none was found down to 0.1 K."], "structure": {"cell": {"a": 10.169, "b": 4.04, "c": 6.61, "beta": 101.09}, "sites": [["Y", "4i", 0.3797, 0, 0.6778], ["Al", "2a", 0, 0, 0], ["Al", "4i", 0.3066, 0, 0.1317], ["Si", "4i", 0.092, 0, 0.6414]], "relaxed_in": "r²SCAN", "starting_structure": "a measured one from the Crystallography Open Database"}, "values": {"electron_phonon_coupling_lambda": 0.27, "lambda_by_the_element_that_moves": {"Y": 0.08, "Al": 0.12, "Si": 0.07}, "three_lowest_branches_share_of_lambda_percent": 23, "most_strongly_coupled_share_of_the_zone_that_gives_half_of_lambda_percent": 44, "superconducting_temperature_K": 0.0, "superconducting_temperature_at_other_mu_star_K": {"0.10": 0, "0.16": 0}, "superconducting_temperature_anisotropic_K": 0.0, "sommerfeld_coefficient_with_phonon_enhancement_mJ_per_K2_per_mol_of_formula_units": 5.6, "states_of_both_spins_at_fermi_level_per_eV_per_atom": 0.27, "plasma_energy_eV": 4.3, "root_mean_square_fermi_speed_1e6_m_per_s": 0.71, "coupling_weighted_logarithmic_mean_phonon_energy_meV": 24, "coupling_weighted_root_mean_square_phonon_energy_meV": 28, "lambda_times_mean_square_phonon_energy_meV2": 210, "phonon_energy_below_which_half_of_lambda_lies_meV": 24, "highest_phonon_energy_meV": 50}, "ground_state": {"method": "r²SCAN", "program": "dft", "energy_above_hull_meV_per_atom": 0, "magnetic_order": "none"}, "run_times": {"this_property": ["r²SCAN single point (7 atoms, 72 k-points): 7 s on 4 vCPUs (AMD EPYC).", "r²SCAN single point (7 atoms, 750 k-points): 8 s on 16 vCPUs (AMD EPYC).", "r²SCAN relaxation (7 atoms, 300 k-points, 2 steps): 8 s on 16 vCPUs (AMD EPYC).", "r²SCAN DFPT electron–phonon coupling with its ground state, Boltzmann resistivity and Eliashberg equations (7 atoms, 324 k-points, 12-point q-mesh, 6,144-point fine k- and q-mesh): 48 min on 60 vCPUs (Intel Xeon).", "Together these used 48 vCPU-hours."]}}